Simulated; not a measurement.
{"formula": "PuF5", "space_group": "I4/m", "property": "phonon spectrum", "method": {"name": "harmonic phonons by finite displacements in r²SCAN+rVV10", "program": "The DFT code for the forces and phonopy 4.13 for the dynamical matrices, with our own scripts for the force constants, their interpolation and the sums", "known_error": "In our tests of r²SCAN on magnetic insulators, mostly with a U, the highest optical frequency at Γ, without any longitudinal shift, was typically 1% from the measured one and at worst 35% (17 crystals), and the entropy, which lacks the spins' part, up to 22% too low (4). Those tests had phonopy's usual interpolation, and not this one, which hasn't been tested against measurement. It's least sure for the softest sound waves, which it can make too stiff or too soft, and so for the displacements, above all in layers, chains or molecules."}, "notes": ["The force constants are from frozen waves at 8 distinct wavevectors, on a superlattice that is at least 8 Å across.", "Its magnetic state has less symmetry than its space group, as has any distortion that comes with it, which can split modes, and where it makes two kinds of one named point, the softer is listed.", "The LO–TO splitting is from Born charges and ε∞ found by perturbation theory with PBEsol+U, on the crystal as relaxed in PBEsol+U, with a U of 4 eV on Pu, so the longitudinal modes and the highest frequency are less sure than the rest.", "The optical frequencies at Γ are without the shift of the longitudinal modes.", "The sums over the modes are given whether or not the crystal survives to each temperature, and leave out anharmonicity, thermal expansion and the spins' part.", "An instability between the calculated wavevectors could be missed, as could a weak one to a uniform strain.", "The Debye temperature is that of a Debye spectrum with the same mean frequency, and can lie far from the usual one, which rests on the sound waves.", "Wavevectors q are in the reciprocal axes of the conventional cell. After ≡ comes the shortest equivalent one.", "The vibrations are calculated without spin–orbit coupling, which can shift them with such heavy atoms.", "We haven't tested the vibrations of any compound of Np, Pu, Am or Cm against measurement.", "The remaining notes are on the crystal's structure and ground state.", "A partly filled 5f shell has several states in r²SCAN, and a calculation can end in one that is up to 0.1 eV per atom above the lowest, with another gap and another ranking of the magnetic orders.", "r²SCAN puts the filled 5f levels of plutonium too high and the empty ones too low, so the real gap may be much wider than r²SCAN's, as it was by 1.5 to 2 eV in our tests of three dioxides.", "r²SCAN+rVV10 can choose the wrong magnetic order, or give one to a crystal that really has none."], "caution": "Some of these results are doubtful; see the notes after them.", "values": {"has_imaginary_modes": false, "highest_frequency_cm-1": 621, "optical_frequencies_at_gamma_cm-1": [114, 129, 146, 151, 151, 166, 166, 199, 199, 238, 411, 498, 554, 554, 589], "highest_longitudinal_frequency_at_gamma_cm-1": 621, "frequencies_at_zone_boundary_cm-1": {"q = (1/2, 1/2, 0)": [28, 33, 46, 89, 93, 128, 156, 163, 173, 183, 196, 220, 227, 411, 503, 557, 597, 614], "q = (0, 0, 1) ≡ (1, 0, 0)": [32, 52, 52, 82, 102, 102, 159, 159, 161, 203, 207, 214, 214, 411, 525, 578, 578, 605], "q = (1/2, 0, 1/2)": [44, 52, 78, 106, 108, 127, 140, 170, 180, 202, 203, 218, 241, 451, 505, 564, 582, 619]}, "dispersion_cm-1": {"(ζ, 0, 0)": {"ζ = 0": [0, 0, 0, 114, 129, 146, 151, 161, 166, 166, 199, 205, 238, 411, 498, 554, 589, 621], "ζ = 1/4*": [16, 19, 31, 109, 109, 138, 155, 167, 175, 177, 194, 201, 237, 411, 499, 558, 591, 617], "ζ = 1/2*": [27, 34, 51, 88, 103, 122, 161, 166, 178, 189, 189, 203, 234, 411, 505, 566, 594, 607], "ζ = 3/4*": [31, 46, 54, 82, 101, 108, 161, 163, 166, 193, 199, 211, 225, 411, 517, 574, 586, 604], "ζ = 1": [32, 52, 52, 82, 102, 102, 159, 159, 161, 203, 207, 214, 214, 411, 525, 578, 578, 605]}, "(ζ, ζ, 0)": {"ζ = 0": [0, 0, 0, 114, 129, 146, 151, 161, 166, 166, 199, 205, 238, 411, 498, 554, 589, 621], "ζ = 1/8*": [9, 12, 24, 111, 117, 142, 152, 167, 170, 172, 195, 204, 238, 411, 499, 554, 590, 620], "ζ = 1/4*": [19, 21, 40, 101, 103, 135, 154, 170, 177, 180, 190, 205, 236, 411, 501, 555, 593, 618], "ζ = 3/8*": [26, 29, 45, 92, 96, 130, 156, 168, 172, 182, 195, 213, 232, 411, 502, 557, 596, 615], "ζ = 1/2": [28, 33, 46, 89, 93, 128, 156, 163, 173, 183, 196, 220, 227, 411, 503, 557, 597, 614]}, "(0, 0, ζ)": {"ζ = 0": [0, 0, 0, 129, 131, 146, 151, 151, 166, 166, 199, 199, 238, 498, 554, 554, 566, 589], "ζ = 1/4*": [22, 22, 95, 119, 139, 139, 142, 153, 153, 164, 214, 214, 238, 500, 530, 556, 556, 610], "ζ = 1/2*": [36, 36, 101, 108, 108, 139, 140, 157, 157, 205, 222, 222, 233, 478, 508, 563, 563, 620], "ζ = 3/4*": [46, 46, 89, 98, 98, 121, 150, 160, 160, 203, 218, 218, 219, 431, 519, 572, 572, 612], "ζ = 1": [32, 52, 52, 82, 102, 102, 159, 159, 161, 203, 207, 214, 214, 411, 525, 578, 578, 605]}}, "density_of_states": {"bin_width_cm-1": 40, "percent_of_modes": [5, 8, 15, 11, 17, 16, 0, 0, 0, 0, 3, 2, 6, 1, 10, 6]}, "mean_frequency_cm-1": 251, "mean_frequency_by_element_cm-1": {"Pu": 132, "F": 275}, "debye_temperature_of_the_mean_frequency_K": 482, "widest_gap_cm-1": 170, "branch_groups": [{"branches": 13, "range_cm-1": [0, 241], "kinetic_energy_percent": {"F": 79, "Pu": 21}}, {"branches": 5, "range_cm-1": [411, 621], "kinetic_energy_percent": {"F": 94}}], "zero_point_energy_meV_per_atom": 46.7, "vibrational_free_energy_meV_per_atom": {"50 K": 46, "100 K": 42, "200 K": 24, "298 K": -3, "600 K": -125, "1000 K": -343}, "vibrational_entropy_J_per_K_mol_atoms": {"50 K": 4.4, "100 K": 11.2, "200 K": 22.2, "298 K": 30.2, "600 K": 46.1, "1000 K": 58.5}, "isochoric_heat_capacity_J_per_K_mol_atoms": {"50 K": 6.7, "100 K": 13.0, "200 K": 18.6, "298 K": 21.3, "600 K": 23.8, "1000 K": 24.5}, "isochoric_specific_heat_at_298_K_J_per_g_K": 0.376, "mean_on_site_force_constant_N_per_m": {"Pu": 621, "F": 124}, "rms_displacement_along_one_axis_at_298_K_Å": {"Pu": 0.12, "F": 0.16}, "rms_displacement_along_one_axis_at_0_K_Å": {"Pu": 0.035, "F": 0.073}, "rms_displacement_by_axis_at_298_K_Å": {"Pu": {"c": 0.079, "perpendicular to c": 0.135}, "F": {"c": 0.152, "perpendicular to c": 0.165}}}, "structure": {"cell": {"a": 6.314, "c": 4.419}, "sites": [["Pu", "2a", 0, 0, 0], ["F", "2b", 0, 0, 0.5], ["F", "8h", 0.1104, 0.2974, 0]], "relaxed_in": "r²SCAN+rVV10", "starting_structure": "a calculated one, made by putting other elements into a structure from the Materials Project or the Crystallography Open Database and relaxing it with the learned potential PET-OMat"}, "ground_state": {"method": "r²SCAN+rVV10", "program": "dft", "energy_above_hull_meV_per_atom": 2, "magnetic_order": "antiferromagnetic"}, "notes_on_the_results": {"notes": ["For the interpolation, each force constant, apart from the dipoles' part, which is summed by Ewald's method, is shared among its pair's periodic images, with weights that fall as the seventh power of their distance, and the shares are then adjusted to meet Born and Huang's conditions of rotational invariance and zero stress. That leaves the modes at the superlattice's own wavevectors as they were calculated.", "One of the displaced cells first ended in another electronic state, judging by its energy, and was run again with another solver until it kept the state at rest.", "The zone's boundary is listed only where a wave doubles the cell. The softest mode there has 84% of its kinetic energy on Pu and 16% on F, and moves the atoms mostly along c.", "The displacements are rough, since they rest on long waves that slide layers, chains or molecules past one another.", "The forces are those of its calculated antiferromagnetic order at 0 K.", "The dispersion's lines are in the reciprocal axes of the conventional cell, and run from Γ up to the wave that doubles the primitive cell. A point with * is interpolated, which is least sure for the lowest branches, and can make a real mode imaginary, or an imaginary one real. At ζ = 0 the longitudinal modes have their shift for that direction. On a superlattice under 10 Å across, a low mode with * can be off by half or more, as one was in our test of HfVGe. The moments make some equivalent directions unlike. Each line is only one of those, and its indices don't say which.", "The remaining notes are on the crystal's structure and ground state.", "The ground state's moments on plutonium are the spins alone, without the orbital moments that spin–orbit coupling brings. The real moments on plutonium, and their order, may be quite different, or they may vanish."]}, "run_times": {"this_property": ["r²SCAN+rVV10 single point, 100 runs (spin-polarised): from 1.9 min (12 atoms, 192 k-points) to 44 min (24 atoms, 96 k-points) on 16 vCPUs, summing to 15 h.", "PBEsol+U single point, 4 runs (12 atoms, spin-polarised): from 10 s (36 k-points, light settings) to 71 s (72 k-points) on 4 vCPUs (Intel Xeon), summing to 2.2 min.", "PBEsol+U search for the lowest filling of the orbitals, 2 runs (12 atoms, 18 k-points, spin-polarised, light settings): 8 s to 1.9 min each on 4 vCPUs (Intel Xeon).", "PBEsol+U relaxation, 3 runs (12 atoms, spin-polarised): from 10 s (60 k-points, 2 steps) to 64 s (216 k-points, 2 steps) on 16 vCPUs, summing to 2.2 min.", "PBEsol+U single point with band energies, 2 runs (12 atoms, 216 k-points, spin-polarised): 44 s (bands at 98 k-points) and 53 s (bands at 190 k-points) on 16 vCPUs (Intel Xeon).", "PBEsol+U DFPT permittivity and Born charges with their ground state (12 atoms, 75 k-points, 144-point k-mesh for the field's response in a reduced basis, 1,152-point k-mesh for the sum of the electric susceptibility, spin-polarised): 4.5 min on 16 vCPUs (Intel Xeon).", "phonopy, phonon spectrum and thermal properties from given force constants, 2 runs (6 atoms): 10 to 20 s each on 1 vCPU (Intel Xeon).", "phonopy, phonon density of states from given force constants (6 atoms): 9 s on 1 vCPU (Intel Xeon).", "phonopy, phonon dispersion from given force constants (6 atoms): 1 s on 1 vCPU (Intel Xeon).", "Together these used 237 vCPU-hours."]}}